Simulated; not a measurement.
{"formula": "Sr6PtSb2", "space_group": "P-62m", "property": "electric field gradients and quadrupole couplings", "method": {"name": "r²SCAN+rVV10", "program": "dft", "known_error": "These runs use the DFT code's usual PAW data, as the ground state did."}, "notes": ["The gradients are for atoms at rest. Vzz is the tensor's principal value of largest size. A coupling is the size of eQVzz/h, for the isotope's tabulated quadrupole moment Q (Stone, IAEA, INDC(NDS)-0833, 2021). A site's number counts its element's sites in the structure's order.", "Spin–orbit coupling is left out, which can move the gradients at and beside Pt and Sb. In our tests it moved some heavy elements' by next to nothing, and Bi's in Bi₂Se₃ by over half.", "We haven't compared a gradient at Pt with measurement, so the known error doesn't cover it.", "The gradients are those of the magnetic state, whose order, uneven filling of the orbitals or slight distortion can give a site a gradient or an asymmetry that the structure's symmetry forbids. Where it makes a site's atoms differ, the largest is given. An NQR line leaves out the hyperfine field of that order, which would split it."], "caution": "Some of these results are doubtful; see the notes after them.", "structure": {"cell": {"a": 8.717, "c": 4.755}, "sites": [["Sr", "3f", 0.408, 0, 0], ["Sr", "3g", 0.7552, 0, 0.5], ["Pt", "1a", 0, 0, 0], ["Sb", "2d", "1/3", "2/3", 0.5]], "relaxed_in": "r²SCAN+rVV10", "starting_structure": "a calculated one from the Alexandria database"}, "values": {"sites": {"Sr1": {"Vzz_1e21_V_per_m2": -1.84, "asymmetry": 0.85, "isotope": "87Sr", "quadrupole_coupling_size_MHz": 13.6, "highest_NQR_line_MHz": 2.12}, "Sr2": {"Vzz_1e21_V_per_m2": 3.31, "asymmetry": 0.16, "isotope": "87Sr", "quadrupole_coupling_size_MHz": 24.4, "highest_NQR_line_MHz": 4.06}, "Pt": {"Vzz_1e21_V_per_m2": 16.7, "asymmetry": 0.0, "Vzz_axis": "along c"}, "Sb": {"Vzz_1e21_V_per_m2": -0.18, "asymmetry": 0.0, "isotope": "121Sb", "quadrupole_coupling_size_MHz": 2.41, "highest_NQR_line_MHz": 0.724}}}, "ground_state": {"method": "r²SCAN+rVV10", "program": "dft", "energy_above_hull_meV_per_atom": 80, "magnetic_order": "ferromagnetic", "kind_of_order_is_decided_in_this_method": false}, "notes_on_the_results": {"notes": ["By Löwdin's projections in the DFT code, Pt's d orbitals hold 9.10 electrons, and dxy + dx²−y² − (dxz + dyz)/2 − dz² is 0.00, with z along the axis of Vzz. These counts move charge from anions to cations, so they compare only between sites with like neighbours, and to about 0.03 electron. A positive imbalance makes Vzz more positive, but uneven p orbitals, which aren't counted, often outweigh it.", "The gradient at Pt is what is left of large parts that cancel.", "At Sr1, Sr2 and Sb, a coarser mesh of k-points may change the gradient by up to a quarter, or by 0.04 × 10²¹ V/m² where it is small.", "Where the asymmetry is near 1, Vzz's sign and axis say little.", "The remaining notes are on the crystal's structure and ground state.", "The magnetic order is undecided, since a rougher run with opposed spins, which are slight within the atomic spheres, ended near or below parallel spins and wasn't followed up. DFT often gives a metal weak moments that the real one lacks, so this one's may not be real."]}, "run_times": {"this_property": ["r²SCAN+rVV10 single point with electric field gradients (9 atoms, 1,700 k-points, spin-polarised): 1.7 min on 16 vCPUs (Intel Xeon).", "r²SCAN+rVV10 single point with electric field gradients on a coarser k-mesh as a check (9 atoms, 896 k-points, spin-polarised): 8.4 min on 4 vCPUs (Intel Xeon).", "r²SCAN+rVV10 single point (9 atoms, 396 k-points, spin-polarised): 45 s on 16 vCPUs (AMD EPYC).", "Together these used 73 vCPU-minutes."]}}